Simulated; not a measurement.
{"formula": "Zr2ZnIn5", "space_group": "Pbam", "property": "relaxed structure and formation energy", "method": {"name": "r²SCAN", "program": "dft", "known_error": "On alloys and other crystals with few anions or none in our tests, it missed measured formation enthalpies by 0.05 eV per atom and volumes by 1.5% on average. Its competing phases and elements may have used any of our builds. Put on one zero, their energies agreed within 0.13 meV per atom in nine of ten, but about one magnetic run in fifty ended in another state."}, "notes": ["The hull is built from a list of measured and predicted phases of these elements, in the same method. Most of those were relaxed by a learned potential and then loosely by DFT, which in a few left the potential's cell as it was.", "In our tests the cohesive energies of 22 transition metals missed by 0.4 eV per atom on average, and a compound carries its elements' errors in proportion.", "The states at the Fermi level are averaged over about 0.1 eV.", "A label such as In1 counts that element's sites, in the structure's order.", "The formation energy is relative to ω-Zr (lower in r²SCAN than its usual form), hcp Zn and tetragonal In.", "Our list of phases has no other structure of this formula, so none was compared."], "structure": {"cell": {"a": 6.22, "b": 12.402, "c": 4.39}, "sites": [["Zr", "4g", 0.2459, 0.3747, 0], ["Zn", "2b", 0, 0, 0.5], ["In", "2d", 0, 0.5, 0.5], ["In", "4g", 0.2387, 0.1195, 0], ["In", "4h", 0.0032, 0.7551, 0.5]], "relaxed_in": "r²SCAN", "before_relaxation": {"source": "a calculated one from the Alexandria database", "space_group": "Pbam", "cell": {"a": 6.278, "b": 12.524, "c": 4.413}, "sites": [["Zr", "4g", 0.2469, 0.3752, 0], ["Zn", "2b", 0, 0, 0.5], ["In", "2d", 0, 0.5, 0.5], ["In", "4g", 0.2387, 0.1196, 0], ["In", "4h", 0.0037, 0.7545, 0.5]]}}, "values": {"formation_energy_eV_per_atom": -0.312, "energy_above_hull_meV_per_atom": 35, "cohesive_energy_eV_per_atom": 3.42, "band_gap_eV": 0.0, "states_at_fermi_level_per_eV_per_atom": 0.34, "unenhanced_sommerfeld_coefficient_mJ_per_K2_per_mol_of_atoms": 0.79, "density_g_per_cm3": 8.06, "volume_Å3_per_atom": 21.16, "magnetic_order": "none", "dimensions_of_bonding": 3, "is_polar": false, "nearest_neighbours_Å": {"Zn–In": 3.04, "Zr–In": 3.04}, "neighbours": {"Zr": "10 In at 3.04 to 3.17 Å and 2 Zn at 3.12 Å [cuboctahedron]", "Zn": "8 In (6 at 3.04 and 2 at 3.11 Å) and 4 Zr at 3.12 Å [cuboctahedron]", "In1": "4 Zr at 3.09 Å, 6 In (4 at 3.11 and 2 at 3.16 Å) and 2 Zn at 3.11 Å [cuboctahedron]", "In2": "2 Zn at 3.04 Å, 4 Zr at 3.04 to 3.17 Å and 6 In (2 at 3.08, 2 at 3.11 and 2 at 3.20 Å) [cuboctahedron]", "In3": "1 Zn at 3.04 Å, 4 Zr (2 at 3.07 and 2 at 3.13 Å) and 7 In at 3.08 to 3.20 Å [cuboctahedron]"}, "lowest_mixture_of_other_formulas": [{"formula": "ZrIn3", "space_group": "I4/mmm", "share_of_atoms": 0.667, "formation_energy_eV_per_atom": -0.335, "structure_is_from": "the Materials Project"}, {"formula": "Zr2Zn3In3", "space_group": "Pmmm", "share_of_atoms": 0.333, "formation_energy_eV_per_atom": -0.371, "structure_is_by_analogy": true}], "energy_above_that_mixture_meV_per_atom": 35}, "notes_on_the_results": {"notes": ["DFT reaches this structure both by itself and after a learned potential has taken the relaxation's first steps. No distortion of lower symmetry was looked for, except any that an order of spins or orbitals brings, so the crystal may be unstable against one.", "No lower state came from starting with parallel or opposed spins."]}, "run_times": {"relaxation_and_ground_state": ["The learned potential PET-MAD, first guess at the structure, which DFT may not use (16 atoms): 13 s on 4 vCPUs (AMD EPYC).", "r²SCAN single point, 3 runs (16 atoms): from 16 s (96 k-points, light settings) to 21 s (30 k-points, spin-polarised) on 4 vCPUs (AMD EPYC), summing to 58 s.", "r²SCAN single point, 9 runs: from 9 s to 27 s (both of those: 16 atoms, 96 k-points, spin-polarised, light settings) on 16 vCPUs, summing to 2.3 min.", "r²SCAN relaxation, 3 runs (16 atoms): from 7 s (48 k-points, 4 steps) to 20 s (252 k-points, 4 steps) on 16 vCPUs (AMD EPYC), summing to 46 s.", "r²SCAN single point with band energies (16 atoms, 140 k-points, bands at 147 k-points): 19 s on 16 vCPUs (AMD EPYC).", "Together these used 59 vCPU-minutes."]}}